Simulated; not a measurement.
{"series": "Ions by the loss of F from SbOₙF, in the gas", "what_changes": "the number of O ligands, n", "about": "These values are gathered from the members' own records, and the series may have further members that aren't given here. A pair of members is compared in the methods that have both. The methods disagree on it if two put it in opposite orders, each by more than any stated margin, and it's otherwise too close to tell if one is within that margin. Signs are counted likewise. A percentage is null where the mean size is within the margin. Agreement between methods doesn't show that they're right.", "quantities": [{"quantity": "the threshold at 0 K of dissociative attachment, with the electron on what is lost, in eV", "methods_and_checks": ["A threshold is the least energy that an electron has to bring for the parts at rest, with no barrier or resonance calculated, and a negative one means that the step gives out energy. Single points in PySCF, in a triple-zeta basis with diffuse functions (quadruple zeta for CCSD(T)), on ωB97X-D3(BJ) structures, with a shared spin–orbit shift and, unless the value is vertical, zero-point energy. A member may never have been made. Each ion has the lowest form that any start reached. Other isomers weren't searched for, and may lie lower. Thresholds of attachment aren't checked against measurements."], "members": [{"member": "e⁻ + SbF → Sb + F⁻", "ωB97M-V": 0.83, "PBE0-D3(BJ)": 0.85, "r²SCAN-D4": 0.92, "B2GP-PLYP-D3(BJ)": 0.76, "CCSD(T)": 0.73}, {"member": "e⁻ + SbOF → SbO + F⁻", "ωB97M-V": 1.32, "PBE0-D3(BJ)": 1.34, "r²SCAN-D4": 1.41, "B2GP-PLYP-D3(BJ)": 1.26, "CCSD(T)": 1.36}, {"member": "e⁻ + SbO2F → SbO2 + F⁻", "ωB97M-V": 0.22, "PBE0-D3(BJ)": 0.29, "r²SCAN-D4": 0.38, "B2GP-PLYP-D3(BJ)": 0.4, "CCSD(T)": 0.57}], "agreement": {"margin": 0.05, "all methods": {"on_each_member's_sign": {"agree": 3, "disagree": 0}, "on_each_pair's_order": {"agree": 3, "disagree": 0}}, "PBE0-D3(BJ) against ωB97M-V": {"on_each_member's_sign": {"agree": 3, "disagree": 0}, "on_each_pair's_order": {"agree": 3, "disagree": 0}, "mean_difference": 0.0367, "mean_absolute_difference_as_percent_of_the_mean_size": 4.6, "mean_absolute_difference_in_changes_between_members_as_percent_of_their_mean_size": 4.5}, "r²SCAN-D4 against ωB97M-V": {"on_each_member's_sign": {"agree": 3, "disagree": 0}, "on_each_pair's_order": {"agree": 3, "disagree": 0}, "mean_difference": 0.113, "mean_absolute_difference_as_percent_of_the_mean_size": 14.3, "mean_absolute_difference_in_changes_between_members_as_percent_of_their_mean_size": 6.4}, "B2GP-PLYP-D3(BJ) against ωB97M-V": {"on_each_member's_sign": {"agree": 3, "disagree": 0}, "on_each_pair's_order": {"agree": 3, "disagree": 0}, "mean_difference": 0.0167, "mean_absolute_difference_as_percent_of_the_mean_size": 13.1, "mean_absolute_difference_in_changes_between_members_as_percent_of_their_mean_size": 22.7}, "CCSD(T) against ωB97M-V": {"on_each_member's_sign": {"agree": 3, "disagree": 0}, "on_each_pair's_order": {"agree": 3, "disagree": 0}, "mean_difference": 0.0967, "mean_absolute_difference_as_percent_of_the_mean_size": 20.7, "mean_absolute_difference_in_changes_between_members_as_percent_of_their_mean_size": 40.9}}}, {"quantity": "the threshold at 0 K of dissociative ionisation, in eV", "methods_and_checks": ["A threshold is the least energy that an electron has to bring for the parts at rest, with no barrier or resonance calculated, and a negative one means that the step gives out energy. Single points in PySCF, in a triple-zeta basis with diffuse functions (quadruple zeta for CCSD(T)), on ωB97X-D3(BJ) structures, with a shared spin–orbit shift and, unless the value is vertical, zero-point energy. A member may never have been made. Each ion has the lowest form that any start reached. Other isomers weren't searched for, and may lie lower. The check that follows covers only the members that are marked as within it. On 16 measured thresholds of dissociative ionisation (of halomethanes, three hydrides and three carbonyls), ωB97M-V is off by a mean of 0.25 eV (2.1%), which passes the limit of 3% that was set beforehand, as do its trends."], "members": [{"member": "e⁻ + SbF → Sb⁺ + F + 2 e⁻", "note": "One determinant may give only part of the spin–orbit lowering of the free Sb⁺, so thresholds that produce it may be too high.", "ωB97M-V": 12.75, "PBE0-D3(BJ)": 12.81, "r²SCAN-D4": 13.08, "B2GP-PLYP-D3(BJ)": 12.73, "CCSD(T)": 12.78}, {"member": "e⁻ + SbOF → SbO⁺ + F + 2 e⁻", "ωB97M-V": 12.79, "PBE0-D3(BJ)": 12.75, "r²SCAN-D4": 12.91, "B2GP-PLYP-D3(BJ)": 12.58, "CCSD(T)": 12.69}, {"member": "e⁻ + SbO2F → SbO2⁺ + F + 2 e⁻", "note": "ωB97M-V is 0.54 eV from CCSD(T) for this value, so the main value is unsure. The singlet of SbO2⁺ lies too close to its triplet to be sure of its spin.", "ωB97M-V": 13.6, "PBE0-D3(BJ)": 13.49, "r²SCAN-D4": 13.69, "B2GP-PLYP-D3(BJ)": 14.0, "CCSD(T)": 14.14}], "agreement": {"margin": 0.05, "all methods": {"on_each_member's_sign": {"agree": 3, "disagree": 0}, "on_each_pair's_order": {"agree": 2, "disagree": 0, "too_close_to_tell": 1}}, "PBE0-D3(BJ) against ωB97M-V": {"on_each_member's_sign": {"agree": 3, "disagree": 0}, "on_each_pair's_order": {"agree": 2, "disagree": 0, "too_close_to_tell": 1}, "mean_difference": -0.03, "mean_absolute_difference_as_percent_of_the_mean_size": 0.5, "mean_absolute_difference_in_changes_between_members_as_percent_of_their_mean_size": 20.0}, "r²SCAN-D4 against ωB97M-V": {"on_each_member's_sign": {"agree": 3, "disagree": 0}, "on_each_pair's_order": {"agree": 2, "disagree": 0, "too_close_to_tell": 1}, "mean_difference": 0.18, "mean_absolute_difference_as_percent_of_the_mean_size": 1.4, "mean_absolute_difference_in_changes_between_members_as_percent_of_their_mean_size": 28.2}, "B2GP-PLYP-D3(BJ) against ωB97M-V": {"on_each_member's_sign": {"agree": 3, "disagree": 0}, "on_each_pair's_order": {"agree": 2, "disagree": 0, "too_close_to_tell": 1}, "mean_difference": 0.0567, "mean_absolute_difference_as_percent_of_the_mean_size": 1.6, "mean_absolute_difference_in_changes_between_members_as_percent_of_their_mean_size": 71.8}, "CCSD(T) against ωB97M-V": {"on_each_member's_sign": {"agree": 3, "disagree": 0}, "on_each_pair's_order": {"agree": 2, "disagree": 0, "too_close_to_tell": 1}, "mean_difference": 0.157, "mean_absolute_difference_as_percent_of_the_mean_size": 1.7, "mean_absolute_difference_in_changes_between_members_as_percent_of_their_mean_size": 75.3}}}, {"quantity": "the threshold at 0 K of dissociative attachment, with the electron on what remains, in eV", "methods_and_checks": ["A threshold is the least energy that an electron has to bring for the parts at rest, with no barrier or resonance calculated, and a negative one means that the step gives out energy. Single points in PySCF, in a triple-zeta basis with diffuse functions (quadruple zeta for CCSD(T)), on ωB97X-D3(BJ) structures, with a shared spin–orbit shift and, unless the value is vertical, zero-point energy. A member may never have been made. Each ion has the lowest form that any start reached. Other isomers weren't searched for, and may lie lower. Thresholds of attachment aren't checked against measurements."], "members": [{"member": "e⁻ + SbF → Sb⁻ + F", "ωB97M-V": 3.1, "PBE0-D3(BJ)": 3.02, "r²SCAN-D4": 3.13, "B2GP-PLYP-D3(BJ)": 3.15, "CCSD(T)": 3.1}, {"member": "e⁻ + SbOF → SbO⁻ + F", "ωB97M-V": 3.14, "PBE0-D3(BJ)": 2.95, "r²SCAN-D4": 3.05, "B2GP-PLYP-D3(BJ)": 3.2, "CCSD(T)": 3.24}, {"member": "e⁻ + SbO2F → SbO2⁻ + F", "ωB97M-V": 0.09, "PBE0-D3(BJ)": 0.14, "r²SCAN-D4": 0.28, "B2GP-PLYP-D3(BJ)": 0.12, "CCSD(T)": 0.27}], "agreement": {"margin": 0.05, "all methods": {"on_each_member's_sign": {"agree": 3, "disagree": 0}, "on_each_pair's_order": {"agree": 2, "disagree": 1}}, "PBE0-D3(BJ) against ωB97M-V": {"on_each_member's_sign": {"agree": 3, "disagree": 0}, "on_each_pair's_order": {"agree": 2, "disagree": 0, "too_close_to_tell": 1}, "mean_difference": -0.0733, "mean_absolute_difference_as_percent_of_the_mean_size": 5.1, "mean_absolute_difference_in_changes_between_members_as_percent_of_their_mean_size": 7.9}, "r²SCAN-D4 against ωB97M-V": {"on_each_member's_sign": {"agree": 3, "disagree": 0}, "on_each_pair's_order": {"agree": 2, "disagree": 0, "too_close_to_tell": 1}, "mean_difference": 0.0433, "mean_absolute_difference_as_percent_of_the_mean_size": 4.9, "mean_absolute_difference_in_changes_between_members_as_percent_of_their_mean_size": 9.2}, "B2GP-PLYP-D3(BJ) against ωB97M-V": {"on_each_member's_sign": {"agree": 3, "disagree": 0}, "on_each_pair's_order": {"agree": 2, "disagree": 0, "too_close_to_tell": 1}, "mean_difference": 0.0467, "mean_absolute_difference_as_percent_of_the_mean_size": 2.2, "mean_absolute_difference_in_changes_between_members_as_percent_of_their_mean_size": 1.0}, "CCSD(T) against ωB97M-V": {"on_each_member's_sign": {"agree": 3, "disagree": 0}, "on_each_pair's_order": {"agree": 2, "disagree": 0, "too_close_to_tell": 1}, "mean_difference": 0.0933, "mean_absolute_difference_as_percent_of_the_mean_size": 4.4, "mean_absolute_difference_in_changes_between_members_as_percent_of_their_mean_size": 5.9}}}]}